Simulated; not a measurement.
{"material": "Ta₃Sn on c-BN(001)", "family": "contacts to nitride semiconductors", "design": {"semiconductor": "c-BN", "face": "(001)", "contact": "Ta3Sn"}, "name": "Ta₃Sn on c-BN(001)", "semiconductor": "c-BN", "semiconductor_face": "(001)", "contact": "Ta3Sn", "contact_structure": "relaxed from COD 4123983", "contact_space_group": "Pm-3n", "spin": "none, so any magnetic order is left out", "terminating_element": null, "segregated_element": null, "method": "Periodic cells of alternating semiconductor and contact, each with two interfaces and its own orientation of the contact, which takes the strain. The learned potential PET-MAD chose each cell's endings and arrangement. Our DFT code then relaxed all but the semiconductor's middle in r²SCAN (PAW, 480 eV). A barrier joins r²SCAN's Fermi level to the bulk's HSE06 band edges through the electrostatic potential in that middle, with spin–orbit coupling in the valence edge. It and the interface energy are means of the cell's two interfaces. The interface energy is against the bulk semiconductor and the strained contact, whose strain energy is the learned potential's, at the chemical potentials given, which are in the middle of any range that is left free, and against the pure element for any added atoms. That with no reservoir has each cell at the potentials that favour it least, of those that the two crystals allow. A relaxation has settled once its forces are under 0.12 eV/Å and the next step promises under 0.03 eV, or once they are under 0.35 eV/Å and two steps have gained under 0.03 eV.", "check_against_measurements": {"summary": "This method failed its comparison with measurements on such contacts. Against published electron barriers of 13 contacts on GaN and AlN, it was 1.16 eV off (root mean square), though studies of n-type and p-type layers differ by more than that among themselves. Within one study, the difference between two contacts was 1.00 eV off, which is worse than the 0.42 eV of predicting none. AlGaN₂, BN, most compounds and interface energies are unchecked. That comparison came before the search was made to favour stoichiometric faces, and a rerun of most of its cases was still worse than predicting none. The calculated gaps of GaN and AlN are 3.15 and 5.61 eV, against a measured 3.43 (Liu et al., MRS Proceedings) and 6.02 (Physical Review B 82, 075208, 2010). So these values are this method's, and aren't known to be a real contact's.", "properties": {}}, "notes": ["every interface is clean and at 0 K; the search lets the outer 3 to 4 Å of each crystal mix, which for a reactive metal can take up most or all of the contact, as that may be only 11 Å thick", "the search is short and can miss the lowest arrangement, and the barriers have no image lowering or band bending", "the k-mesh is shifted to leave out the zone's centre, so states at a band's very edge aren't sampled; a negative barrier means that the Fermi level lies in the band, and its size is rough", "VASP supplied the band edges' small steps from the k-mesh to the true extrema, and the spin–orbit shift", "in choosing the cells, any more or less N than a stoichiometric face has was priced at whichever end of the semiconductor's range of chemical potentials favours it least"], "electron_barrier_eV": 3.44, "hole_barrier_eV": 2.34, "hse06_band_gap_eV": 5.78, "interface_energy_J_per_m2": 3.54, "interface_energy_with_no_reservoir_J_per_m2": 3.7, "values_are": "means over the cells", "cells_without_a_result": 0, "barrier_standard_error_eV": 0.38, "barrier_standard_error_is": "from the difference between a cell's two interfaces", "chemical_potentials_against_the_elements_eV": {"B": -1.32, "N": -1.32, "Ta": -0.08, "Sn": -0.23}, "cells": [{"contact_face": "(100)", "contact_strains_percent": [-3.5, -3.5], "area_angstrom2": 26.1, "formula": "B36N36Sn5Ta16", "electron_barrier_eV": 3.43, "hole_barrier_eV": 2.35, "interface_energy_J_per_m2": 3.46, "rough_electron_barriers_at_the_semiconductors_upper_and_lower_faces_from_the_field_in_its_middle_eV": [2.75, 4.12], "k_mesh": [6, 6, 1], "largest_force_eV_per_angstrom": 0.239, "relaxation_settled": true, "thickest_mixed_layer_angstrom": 0.0, "contact_atoms": 21, "contact_atoms_over_3.6_angstrom_from_the_semiconductors": 13, "structure_from_the_learned_potential": {"lattice_angstrom": [[5.11, 0.0, 0.0], [0.0, 5.11, 0.0], [-1.462, -2.557, 30.79]], "species": ["Ta", "Ta", "Sn", "Ta", "Sn", "Ta", "Ta", "B", "B", "N", "N", "N", "N", "B", "B", "B", "B", "N", "N", "N", "N", "B", "B", "B", "B", "N", "N", "N", "N", "B", "B", "B", "B", "N", "N", "N", "N", "B", "B", "B", "B", "N", "N", "N", "N", "B", "B", "B", "B", "N", "N", "N", "N", "B", "B", "B", "B", "N", "N", "N", "N", "B", "B", "B", "B", "N", "N", "N", "N", "B", "B", "B", "B", "N", "N", "N", "N", "B", "B", "Ta", "Ta", "Ta", "Sn", "Ta", "Ta", "Ta", "Sn", "Ta", "Ta", "Sn", "Ta", "Ta", "Ta"], "cartesian_positions_angstrom": [[3.849, 3.829, -11.173], [3.845, 1.287, -11.166], [1.292, 2.56, -10.884], [1.275, 0.006, -9.436], [3.831, 5.107, -8.739], [0.014, 2.551, -8.064], [2.548, 2.553, -8.058], [2.183, 5.11, -7.086], [0.366, -0.001, -7.084], [0.018, 3.849, -6.313], [2.535, 3.849, -6.313], [0.019, 1.262, -6.313], [2.536, 1.261, -6.313], [3.833, 3.839, -5.444], [3.833, 1.269, -5.444], [1.278, 3.803, -5.398], [1.278, 1.308, -5.398], [3.832, 2.554, -4.53], [3.831, -0.001, -4.511], [1.276, -0.0, -4.5], [1.277, 2.555, -4.492], [2.562, 2.555, -3.61], [2.556, 0.0, -3.61], [5.104, 2.555, -3.61], [5.108, 0.0, -3.61], [2.555, 3.832, -2.71], [2.555, 1.278, -2.71], [5.11, 3.832, -2.71], [5.11, 1.278, -2.71], [3.832, 1.278, -1.807], [3.832, 3.832, -1.807], [1.278, 1.278, -1.807], [1.278, 3.832, -1.807], [3.832, 2.555, -0.903], [3.832, 5.11, -0.903], [1.278, 2.555, -0.903], [1.278, 5.11, -0.903], [0.0, 0.0, 0.0], [0.0, 2.555, 0.0], [2.555, 0.0, 0.0], [2.555, 2.555, 0.0], [0.0, 1.278, 0.903], [0.0, 3.832, 0.903], [2.555, 1.278, 0.903], [2.555, 3.832, 0.903], [1.278, 3.832, 1.807], [1.278, 1.278, 1.807], [3.832, 3.832, 1.807], [3.832, 1.278, 1.807], [1.278, 5.11, 2.71], [1.278, 2.555, 2.71], [3.832, 5.11, 2.71], [3.832, 2.555, 2.71], [2.555, 2.555, 3.607], [2.555, -0.0, 3.612], [0.002, 2.556, 3.599], [0.001, 0.001, 3.605], [5.11, 3.825, 4.504], [5.111, 1.285, 4.504], [2.555, 1.283, 4.518], [2.554, 3.826, 4.518], [3.841, 3.818, 5.401], [3.842, 1.293, 5.401], [1.27, 3.823, 5.405], [1.27, 1.288, 5.406], [3.849, 5.11, 6.281], [1.267, 0.0, 6.291], [3.839, 2.554, 6.329], [1.265, 2.555, 6.339], [2.575, -0.001, 7.137], [5.098, -0.001, 7.193], [2.533, 2.555, 7.256], [0.003, 2.555, 7.256], [2.588, 3.868, 8.077], [2.588, 1.24, 8.078], [5.066, 3.841, 8.181], [5.066, 1.269, 8.181], [3.764, 1.045, 8.978], [3.763, 4.06, 8.977], [1.344, 5.108, 9.26], [5.049, 2.553, 10.209], [3.761, 5.11, 11.146], [2.432, 2.556, 11.629], [1.133, 5.108, 11.955], [4.96, 2.557, 12.978], [2.359, 1.302, 14.402], [4.886, 0.004, 14.448], [2.357, 3.812, 14.402], [4.941, 2.559, 15.728], [2.377, 2.558, 17.02], [1.092, 0.001, 17.114], [3.667, 0.002, 17.132], [4.933, 2.559, 18.487]]}, "structure_relaxed_in_r2scan": {"lattice_angstrom": [[5.11, 0.0, 0.0], [0.0, 5.11, 0.0], [-1.478, -2.555, 30.901]], "species": ["Ta", "Ta", "Sn", "Ta", "Sn", "Ta", "Ta", "B", "B", "N", "N", "N", "N", "B", "B", "B", "B", "N", "N", "N", "N", "B", "B", "B", "B", "N", "N", "N", "N", "B", "B", "B", "B", "N", "N", "N", "N", "B", "B", "B", "B", "N", "N", "N", "N", "B", "B", "B", "B", "N", "N", "N", "N", "B", "B", "B", "B", "N", "N", "N", "N", "B", "B", "B", "B", "N", "N", "N", "N", "B", "B", "B", "B", "N", "N", "N", "N", "B", "B", "Ta", "Ta", "Ta", "Sn", "Ta", "Ta", "Ta", "Sn", "Ta", "Ta", "Sn", "Ta", "Ta", "Ta"], "cartesian_positions_angstrom": [[3.838, 3.838, -11.191], [3.838, 1.272, -11.19], [1.284, 2.555, -10.902], [1.277, 0.0, -9.448], [3.832, 5.109, -8.759], [-0.009, 2.554, -8.064], [2.564, 2.554, -8.064], [2.215, 5.11, -7.079], [0.34, -0.0, -7.079], [0.024, 3.856, -6.32], [2.533, 3.857, -6.32], [0.023, 1.254, -6.319], [2.533, 1.252, -6.319], [3.833, 3.844, -5.451], [3.833, 1.267, -5.45], [1.278, 3.801, -5.4], [1.278, 1.309, -5.4], [3.833, 2.556, -4.541], [3.831, -0.0, -4.516], [1.278, -0.0, -4.499], [1.276, 2.555, -4.499], [2.561, 2.555, -3.619], [2.555, 0.0, -3.616], [5.103, 2.555, -3.618], [5.11, 0.0, -3.617], [2.555, 3.832, -2.71], [2.555, 1.278, -2.71], [5.11, 3.832, -2.71], [5.11, 1.278, -2.71], [3.832, 1.278, -1.807], [3.832, 3.832, -1.807], [1.278, 1.278, -1.807], [1.278, 3.832, -1.807], [3.832, 2.555, -0.903], [3.832, 5.11, -0.903], [1.278, 2.555, -0.903], [1.278, 5.11, -0.903], [0.0, 0.0, 0.0], [0.0, 2.555, 0.0], [2.555, 0.0, 0.0], [2.555, 2.555, 0.0], [0.0, 1.278, 0.903], [0.0, 3.832, 0.903], [2.555, 1.278, 0.903], [2.555, 3.832, 0.903], [1.278, 3.832, 1.807], [1.278, 1.278, 1.807], [3.832, 3.832, 1.807], [3.832, 1.278, 1.807], [1.278, 5.11, 2.71], [1.278, 2.555, 2.71], [3.832, 5.11, 2.71], [3.832, 2.555, 2.71], [2.554, 2.558, 3.606], [2.554, -0.004, 3.613], [0.001, 2.556, 3.601], [0.0, -0.003, 3.607], [5.109, 3.824, 4.51], [5.112, 1.284, 4.504], [2.551, 1.285, 4.513], [2.556, 3.824, 4.523], [3.841, 3.815, 5.414], [3.839, 1.288, 5.403], [1.268, 3.82, 5.412], [1.269, 1.286, 5.41], [3.849, 5.111, 6.284], [1.268, -0.001, 6.296], [3.836, 2.546, 6.339], [1.261, 2.552, 6.345], [2.578, -0.002, 7.143], [5.094, -0.001, 7.2], [2.525, 2.555, 7.259], [0.003, 2.556, 7.272], [2.577, 3.855, 8.085], [2.578, 1.253, 8.082], [5.064, 3.849, 8.19], [5.064, 1.26, 8.188], [3.751, 1.117, 8.985], [3.75, 3.992, 8.986], [1.345, 5.11, 9.255], [5.01, 2.555, 10.314], [3.735, 5.11, 11.132], [2.409, 2.555, 11.673], [1.079, 5.11, 11.99], [4.935, 2.555, 13.017], [2.333, 1.296, 14.417], [4.863, -0.0, 14.535], [2.333, 3.813, 14.417], [4.924, 2.555, 15.773], [2.361, 2.555, 17.079], [1.061, -0.0, 17.195], [3.648, -0.0, 17.228], [4.918, 2.555, 18.539]]}}, {"contact_face": "(110)", "contact_strains_percent": [2.4, -3.5], "area_angstrom2": 39.2, "formula": "B57N58Sn6Ta20", "electron_barrier_eV": 3.44, "hole_barrier_eV": 2.34, "interface_energy_J_per_m2": 3.61, "rough_electron_barriers_at_the_semiconductors_upper_and_lower_faces_from_the_field_in_its_middle_eV": [3.11, 3.78], "k_mesh": [6, 4, 1], "largest_force_eV_per_angstrom": 0.208, "relaxation_settled": true, "thickest_mixed_layer_angstrom": 0.0, "contact_atoms": 26, "contact_atoms_over_3.6_angstrom_from_the_semiconductors": 14, "structure_from_the_learned_potential": {"lattice_angstrom": [[5.11, 0.0, 0.0], [0.0, 7.665, 0.0], [0.77, 2.532, 30.108]], "species": ["Ta", "Ta", "Sn", "Sn", "Ta", "Ta", "Ta", "Ta", "B", "B", "B", "N", "N", "N", "N", "N", "N", "B", "B", "B", "B", "B", "B", "N", "N", "N", "N", "N", "N", "B", "B", "B", "B", "B", "B", "N", "N", "N", "N", "N", "N", "B", "B", "B", "B", "B", "B", "N", "N", "N", "N", "N", "N", "B", "B", "B", "B", "B", "B", "N", "N", "N", "N", "N", "N", "B", "B", "B", "B", "B", "B", "N", "N", "N", "N", "N", "N", "B", "B", "B", "B", "B", "B", "N", "N", "N", "N", "N", "N", "B", "B", "B", "B", "B", "B", "N", "N", "N", "N", "N", "N", "B", "B", "B", "B", "B", "B", "N", "N", "N", "N", "N", "N", "B", "B", "B", "B", "B", "B", "N", "N", "N", "N", "Ta", "Ta", "Ta", "Ta", "Sn", "Sn", "Ta", "Ta", "Ta", "Ta", "Ta", "Ta", "Sn", "Sn", "Ta", "Ta", "Ta", "Ta"], "cartesian_positions_angstrom": [[2.484, 3.493, -12.553], [5.014, 5.336, -12.49], [5.035, 2.407, -11.833], [2.476, 6.229, -11.396], [2.476, 1.341, -10.979], [5.027, 7.451, -10.323], [1.239, 4.013, -9.814], [3.786, 4.012, -9.649], [1.504, 1.272, -8.967], [3.563, 1.246, -8.94], [1.176, 6.32, -8.882], [1.26, 7.638, -8.172], [1.258, 2.522, -8.149], [3.813, 2.516, -8.142], [3.865, 0.023, -8.14], [1.286, 5.164, -8.046], [3.826, 5.083, -8.04], [5.101, 2.546, -7.257], [2.54, 2.567, -7.234], [2.609, 7.624, -7.236], [5.082, -0.003, -7.217], [5.074, 5.12, -7.191], [2.578, 5.121, -7.194], [2.552, 1.26, -6.338], [5.106, 3.819, -6.314], [0.003, 1.27, -6.324], [2.545, 3.823, -6.311], [5.102, 6.397, -6.296], [2.561, 6.393, -6.3], [1.274, 3.828, -5.418], [1.279, 1.268, -5.419], [3.832, 1.275, -5.414], [3.826, 3.827, -5.416], [1.276, 6.393, -5.405], [3.833, 6.391, -5.397], [1.274, 5.106, -4.523], [1.276, 2.551, -4.524], [3.832, 5.108, -4.517], [3.832, 2.553, -4.523], [1.277, -0.001, -4.512], [3.831, 7.664, -4.511], [2.556, 0.0, -3.604], [2.557, 2.554, -3.611], [2.553, 5.112, -3.609], [5.108, -0.005, -3.605], [5.108, 2.558, -3.61], [5.11, 5.112, -3.607], [2.555, 1.278, -2.71], [2.555, 3.832, -2.71], [2.555, 6.387, -2.71], [5.11, 1.278, -2.71], [5.11, 3.832, -2.71], [5.11, 6.387, -2.71], [3.832, 6.387, -1.807], [3.832, 1.278, -1.807], [3.832, 3.832, -1.807], [1.278, 6.387, -1.807], [1.278, 1.278, -1.807], [1.278, 3.832, -1.807], [3.832, 7.665, -0.903], [3.832, 2.555, -0.903], [3.832, 5.11, -0.903], [1.278, 7.665, -0.903], [1.278, 2.555, -0.903], [1.278, 5.11, -0.903], [0.0, 5.11, 0.0], [0.0, 0.0, 0.0], [0.0, 2.555, 0.0], [2.555, 5.11, 0.0], [2.555, 0.0, 0.0], [2.555, 2.555, 0.0], [0.0, 6.387, 0.903], [0.0, 1.278, 0.903], [0.0, 3.832, 0.903], [2.555, 6.387, 0.903], [2.555, 1.278, 0.903], [2.555, 3.832, 0.903], [1.278, 3.832, 1.807], [1.278, 6.387, 1.807], [1.278, 1.278, 1.807], [3.832, 3.832, 1.807], [3.832, 6.387, 1.807], [3.832, 1.278, 1.807], [1.278, 5.11, 2.71], [1.278, 7.665, 2.71], [1.278, 2.555, 2.71], [3.832, 5.11, 2.71], [3.832, 7.665, 2.71], [3.832, 2.555, 2.71], [2.555, 2.56, 3.6], [2.556, 5.122, 3.606], [2.554, 0.001, 3.602], [0.002, 2.556, 3.6], [0.002, 5.12, 3.597], [0.001, -0.005, 3.608], [2.551, 1.275, 4.499], [0.015, 3.846, 4.499], [2.57, 3.843, 4.502], [2.557, 6.397, 4.527], [5.108, 1.273, 4.509], [5.105, 6.382, 4.536], [3.86, 3.857, 5.377], [1.282, 1.268, 5.382], [1.295, 3.853, 5.384], [3.815, 1.283, 5.394], [3.818, 6.381, 5.432], [1.283, 6.386, 5.419], [1.325, 2.531, 6.259], [3.86, 2.573, 6.284], [1.228, 0.013, 6.33], [3.759, 0.018, 6.349], [1.304, 5.141, 6.344], [3.837, 5.094, 6.351], [2.598, 2.85, 7.105], [2.47, 7.631, 7.155], [0.073, 2.559, 7.165], [2.576, 4.778, 7.202], [5.001, 0.019, 7.291], [0.038, 5.145, 7.3], [0.214, 3.833, 8.024], [5.079, 1.31, 8.121], [4.94, 6.42, 8.18], [2.346, 7.373, 8.522], [2.088, 3.542, 9.196], [4.556, 2.797, 9.507], [3.33, 6.051, 9.627], [0.707, 0.022, 9.716], [3.182, 1.017, 11.111], [0.695, 5.088, 11.109], [3.253, 4.024, 11.918], [0.683, 2.099, 11.911], [4.525, 6.878, 12.921], [1.97, 6.888, 12.928], [3.243, 2.141, 13.806], [0.69, 3.984, 13.812], [0.682, 1.137, 14.718], [3.247, 4.965, 14.778], [3.238, 0.2, 15.724], [0.693, 6.019, 15.63], [4.511, 2.971, 16.6], [1.98, 2.97, 16.608]]}, "structure_relaxed_in_r2scan": {"lattice_angstrom": [[5.11, 0.0, 0.0], [0.0, 7.665, 0.0], [0.768, 2.597, 30.087]], "species": ["Ta", "Ta", "Sn", "Sn", "Ta", "Ta", "Ta", "Ta", "B", "B", "B", "N", "N", "N", "N", "N", "N", "B", "B", "B", "B", "B", "B", "N", "N", "N", "N", "N", "N", "B", "B", "B", "B", "B", "B", "N", "N", "N", "N", "N", "N", "B", "B", "B", "B", "B", "B", "N", "N", "N", "N", "N", "N", "B", "B", "B", "B", "B", "B", "N", "N", "N", "N", "N", "N", "B", "B", "B", "B", "B", "B", "N", "N", "N", "N", "N", "N", "B", "B", "B", "B", "B", "B", "N", "N", "N", "N", "N", "N", "B", "B", "B", "B", "B", "B", "N", "N", "N", "N", "N", "N", "B", "B", "B", "B", "B", "B", "N", "N", "N", "N", "N", "N", "B", "B", "B", "B", "B", "B", "N", "N", "N", "N", "Ta", "Ta", "Ta", "Ta", "Sn", "Sn", "Ta", "Ta", "Ta", "Ta", "Ta", "Ta", "Sn", "Sn", "Ta", "Ta", "Ta", "Ta"], "cartesian_positions_angstrom": [[2.42, 3.376, -12.559], [4.963, 5.26, -12.52], [4.978, 2.338, -11.736], [2.421, 6.12, -11.569], [2.419, 1.215, -10.962], [4.961, 7.33, -10.437], [1.171, 4.089, -9.79], [3.734, 4.09, -9.692], [1.484, 1.249, -8.942], [3.582, 1.217, -8.935], [1.145, 6.355, -8.836], [1.275, 7.65, -8.113], [1.261, 2.518, -8.179], [3.825, 2.51, -8.198], [3.875, 0.029, -8.132], [1.287, 5.18, -8.034], [3.82, 5.095, -8.062], [5.099, 2.544, -7.286], [2.55, 2.577, -7.266], [2.615, 7.625, -7.223], [5.078, 0.017, -7.199], [5.068, 5.12, -7.194], [2.576, 5.125, -7.196], [2.56, 1.276, -6.34], [5.103, 3.817, -6.336], [0.003, 1.289, -6.316], [2.552, 3.829, -6.324], [5.102, 6.403, -6.295], [2.569, 6.393, -6.291], [1.272, 3.825, -5.429], [1.284, 1.282, -5.429], [3.831, 1.284, -5.423], [3.831, 3.823, -5.425], [1.277, 6.398, -5.407], [3.838, 6.395, -5.396], [1.276, 5.11, -4.519], [1.277, 2.554, -4.517], [3.83, 5.106, -4.512], [3.832, 2.556, -4.517], [1.278, 0.008, -4.51], [3.833, 7.674, -4.506], [2.555, 0.004, -3.612], [2.555, 2.555, -3.616], [2.552, 5.107, -3.615], [5.111, 0.004, -3.611], [5.109, 2.554, -3.615], [5.109, 5.107, -3.616], [2.555, 1.278, -2.71], [2.555, 3.832, -2.71], [2.555, 6.387, -2.71], [5.11, 1.278, -2.71], [5.11, 3.832, -2.71], [5.11, 6.387, -2.71], [3.832, 6.387, -1.807], [3.832, 1.278, -1.807], [3.832, 3.832, -1.807], [1.278, 6.387, -1.807], [1.278, 1.278, -1.807], [1.278, 3.832, -1.807], [3.832, 7.665, -0.903], [3.832, 2.555, -0.903], [3.832, 5.11, -0.903], [1.278, 7.665, -0.903], [1.278, 2.555, -0.903], [1.278, 5.11, -0.903], [0.0, 5.11, 0.0], [0.0, 0.0, 0.0], [0.0, 2.555, 0.0], [2.555, 5.11, 0.0], [2.555, 0.0, 0.0], [2.555, 2.555, 0.0], [0.0, 6.387, 0.903], [0.0, 1.278, 0.903], [0.0, 3.832, 0.903], [2.555, 6.387, 0.903], [2.555, 1.278, 0.903], [2.555, 3.832, 0.903], [1.278, 3.832, 1.807], [1.278, 6.387, 1.807], [1.278, 1.278, 1.807], [3.832, 3.832, 1.807], [3.832, 6.387, 1.807], [3.832, 1.278, 1.807], [1.278, 5.11, 2.71], [1.278, 7.665, 2.71], [1.278, 2.555, 2.71], [3.832, 5.11, 2.71], [3.832, 7.665, 2.71], [3.832, 2.555, 2.71], [2.555, 2.562, 3.607], [2.556, 5.118, 3.609], [2.556, -0.006, 3.607], [0.001, 2.552, 3.608], [0.0, 5.122, 3.612], [-0.004, -0.002, 3.615], [2.55, 1.272, 4.496], [0.011, 3.843, 4.504], [2.564, 3.848, 4.509], [2.546, 6.389, 4.524], [5.1, 1.271, 4.516], [5.094, 6.389, 4.537], [3.861, 3.841, 5.399], [1.278, 1.269, 5.397], [1.284, 3.845, 5.402], [3.811, 1.28, 5.405], [3.804, 6.369, 5.444], [1.27, 6.38, 5.433], [1.327, 2.532, 6.274], [3.873, 2.56, 6.285], [1.216, 0.005, 6.329], [3.751, 0.014, 6.345], [1.292, 5.134, 6.35], [3.827, 5.088, 6.356], [2.63, 2.761, 7.108], [2.46, 7.622, 7.152], [0.078, 2.542, 7.19], [2.559, 4.828, 7.219], [4.986, 0.004, 7.299], [0.016, 5.139, 7.313], [0.192, 3.831, 8.045], [5.096, 1.306, 8.135], [4.908, 6.408, 8.203], [2.343, 7.382, 8.521], [2.037, 3.485, 9.097], [4.476, 2.82, 9.55], [3.255, 6.031, 9.641], [0.675, 0.031, 9.699], [3.171, 1.006, 11.118], [0.639, 5.058, 11.058], [3.188, 4.053, 11.889], [0.656, 2.053, 11.867], [4.477, 6.84, 12.941], [1.931, 6.854, 12.842], [3.22, 2.149, 13.806], [0.632, 3.941, 13.753], [0.648, 1.111, 14.711], [3.184, 4.93, 14.734], [3.194, 0.112, 15.618], [0.629, 5.978, 15.63], [4.454, 2.979, 16.571], [1.92, 2.984, 16.559]]}}], "notes_on_the_results": {"notes": ["the search could add or remove atoms at the chemical potentials given, as if from a reservoir, and the interface energy includes what that gained; had the two crystals been their only source, with pure elements left over, the same cells would give 3.70 J/m², or less if those elements reacted in turn"]}, "run_times": ["structure search with the learned potential PET-MAD, 2 runs (93 to 141 atoms): 462 to 808 s each on 16 vCPUs (AMD EPYC, Intel Xeon).", "r²SCAN relaxation in our DFT code, 2 runs (93 to 141 atoms): 396 to 400 s each on 16 vCPUs (AMD EPYC).", "r²SCAN single point in our DFT code (93 atoms): 252 s on 16 vCPUs (Intel Xeon).", "r²SCAN single point in our DFT code (141 atoms): 106 s on 16 vCPUs (Intel Xeon)."]}